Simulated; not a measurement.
{"formula": "MnO", "space_group": "Fm-3m", "property": "the optical frequencies, with the atoms that move in each", "method": {"name": "lattice dynamics at Γ, starting from the crystal as relaxed in vdW-DF2", "program": "VASP 6.6.1", "run_in": "vdW-DF2", "as_run": ["VASP calculated the vibrations at Γ from displacements in vdW-DF2, for the relaxed crystal, in its magnetic order and averaged over that order's domains."], "in_general": "The harmonic frequencies at the zone centre of the primitive cell are calculated in the ground state's own method and magnetic order, for a metal or an insulator. They leave out the longitudinal shift, anharmonicity and the rest of the zone, so they can't show that a crystal is stable. Against 15 or more crystals' measurements, r²SCAN's and HSE06's highest frequency was typically 2 or 3% off, more if soft. Our DFT code gives the force constants, or VASP the forces on displaced atoms, from which our own scripts take them. The scripts impose the crystal's symmetry and the acoustic sum rule, and find the modes."}, "notes": ["VASP calculated the vibrations at Γ from displacements in vdW-DF2, for the relaxed crystal, in its magnetic order and averaged over that order's domains."], "structure": {"cell": {"a": 4.521}, "sites": [["Mn", "4a", 0, 0, 0], ["O", "4b", 0.5, 0.5, 0.5]], "relaxed_in": "vdW-DF2", "starting_structure": "a measured one from the Crystallography Open Database"}, "values": {"lowest_optical_vibration_at_Γ_in_cm⁻¹": 148, "highest_vibration_at_Γ_without_the_longitudinal_shift_in_cm⁻¹": 148}, "notes_on_the_results": {"notes": ["Optical vibrations at Γ in cm⁻¹: 148 (×3). Its kinetic energy is 77% O and 23% Mn. In a polar crystal these are the transverse frequencies.", "Each element's frequency in cm⁻¹, if one of its atoms moved in every primitive cell, all in step, with the other atoms held, as a root mean square over sites and directions: Mn 70 and O 130. That leaves out the forces between an atom and its own copies, the nearest 3.2 Å away, so an atom that moved alone could be far faster. The root mean square of all the frequencies at Γ, with the three acoustic ones as zero, is 105 cm⁻¹."]}, "run_times": {"this_calculation": ["VASP, vdW-DF2 forces in one displaced cell for Γ phonons, 2 runs (4 atoms, 500 k-points, spin-polarised): 2.0 to 3.9 min each on 16 vCPUs (AMD EPYC)."]}}